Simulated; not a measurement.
{"formula": "InGaS3", "space_group": "P6_1", "property": "Pockels effect", "method": {"name": "r²SCAN perturbation theory for χ⁽²⁾, the Raman tensors, the Born charges and the vibrations at Γ, in a clamped cell at 0 K and at low optical frequency", "program": "The DFT code, with our own scripts for combining those by Veithen, Gonze and Ghosez's formula", "known_error": "In our tests on ten bulk crystals with gaps over 1.5 eV in r²SCAN, a main entry was typically 16% from the measured one and 0.6 to 1.3 times it, but three or four times off against films of AlN and GaN, and other entries were rougher."}, "notes": ["r is in Voigt's notation, with x along a and z along c. Symmetry gives the entries that aren't listed, and all change sign in the inverted crystal.", "Each largest value is over all polarisations of the light and directions of the field. The field's sense, which isn't given, is the one that makes r positive, and its parts' signs follow that.", "A field E changes the refractive index n by −n³rE/2.", "The remaining notes are on the crystal's structure and ground state.", "The gap in r²SCAN is typically 20 to 30% too narrow, by our tests."], "values": {"largest_r_pm_per_V": 1.36, "largest_n3r_pm_per_V": 17.7, "largest_n3r_over_the_permittivity_along_the_field_pm_per_V": 1.4, "of_the_largest_r": {"light_polarised": "along c", "field": "along c", "electrons_part_pm_per_V": 1.38, "ions_part_pm_per_V": -0.03, "clamped_permittivity_along_the_field": 12.7, "vibrations_that_give_most": [{"frequency_cm-1": 235, "part_pm_per_V": 1.11, "kinetic_energy": "91% on S"}, {"frequency_cm-1": 162, "part_pm_per_V": -0.31, "kinetic_energy": "91% on S"}]}, "r_pm_per_V": {"r33": 1.36, "r13": -0.7, "r51": -0.66, "r41": 0.06}, "electrons_parts_pm_per_V": {"r33": 1.38, "r13": -0.54, "r51": -0.52, "r41": 0.0}, "ions_parts_pm_per_V": {"r33": -0.03, "r13": -0.16, "r51": -0.14, "r41": 0.06}, "refractive_indices_for_light_polarised": {"across c": 2.318, "along c": 2.353}}, "structure": {"cell": {"a": 6.777, "c": 18.056}, "sites": [["In", "6a", 0.003, 0.3323, 0], ["Ga", "6a", 0.0152, 0.3319, 0.6387], ["S", "6a", 0.0021, 0.7074, 0.011], ["S", "6a", 0.0295, 0.6596, 0.3523], ["S", "6a", 0.0399, 0.366, 0.1489]], "relaxed_in": "r²SCAN", "starting_structure": "a calculated one from the Materials Cloud three-dimensional crystals database, as copied in the data set Massive Atomic Diversity"}, "ground_state": {"method": "r²SCAN", "program": "dft", "energy_above_hull_meV_per_atom": 0, "magnetic_order": "none"}, "notes_on_the_results": {"notes": ["The electrons' response keeps r²SCAN's own gap, which is about 2.6 eV on its k-mesh, though a mesh can miss the band edges. The cell is clamped, as above its acoustic resonances, so the part that a piezoelectric strain adds is left out.", "The product n³r is largest for about the same light and field as r.", "The ratio of n³r to the clamped permittivity along the field is largest for about the same light and field as r."]}, "run_times": {"this_property": ["r²SCAN DFPT Raman tensors and χ⁽²⁾ with their ground state (30 atoms, 32 k-points, further k-points of its own for the field's response): 10 min on 16 vCPUs (Intel Xeon).", "r²SCAN DFPT Γ-point phonons, permittivity and Born charges with their ground state (30 atoms, 32 k-points, further k-points of its own for the field's response): 2.4 min on 16 vCPUs (AMD EPYC).", "Together these used 3.4 vCPU-hours."]}}